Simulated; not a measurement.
{"material": "I4/mcm V₅Si₃(100) on P-6m2 WN(10-10)", "family": "joints between two conductors", "design": {"substrate": "WN", "film": "V5Si3", "fit": 1}, "method": "One abrupt interface between two stoichiometric slabs in vacuum, at 0 K, with the film strained to the substrate. Indices are on the axes of each space group's standard setting. Each crystal was relaxed beforehand in r²SCAN+rVV10 in VASP. The learned potential PET-MAD ranked its faces and endings, and with D3 chose the arrangement, and but for magnetic metals and some other magnets set the film's thinning and inner displacements and each slab's far face, which DFT holds as they are. r²SCAN+rVV10 in our DFT code (PAW, 480 eV, dipole correction) relaxed up to 6 Å on each side of the interface, and the same atoms of each slab alone, for up to three pairs of endings. The values are those of the pair with the highest work of separation less the cost of its two cuts, which is the potential's less what the bare slabs gain in DFT.", "check_against_measurements": {"summary": "The works were compared with published values for 30 pairs. The 6 pairs of solid elements, whose values rest on estimated surface energies, were 0.27 J/m² off (root mean square), but the 24 of a metal on a carbide, nitride or boride, mostly measured as liquid drops and then raised by 28% (the median by which the solid metals' calculated surface energies exceed their liquids' measured surface tensions), were 1.3 J/m² too high on average, and their differences hardly beat predicting none (1.15 against 1.26 J/m²). The work functions of 41 faces, nearly all of elements, were 0.31 eV off, and 0.11 eV too low on average. Works between other compounds, and the distance, are unchecked. About a fifth of the library was added after this comparison: most of its magnets, ordered alloys and semimetals, every crystal of over 24 atoms, and those with Pr, Nd or a noble gas.", "properties": {"work of separation": {"bar": "missed, with an error in a change of 1.18 J/m², against a bar of 0.45 and 1.44 for predicting no change", "least_change_taken_as_resolved": "1.45 J/m²"}, "contact potential": {"bar": "missed, with an error in a change of 0.41 eV, against a bar of 0.30 and 0.82 for predicting no change", "least_change_taken_as_resolved": "0.45 eV"}}}, "warnings": ["Nothing tests how far the two crystals would react in time, or whether this interface could be grown. Other faces, endings or oxygen contents can give very different values."], "substrate": {"formula": "WN", "space_group": "P-6m2", "lattice_lengths_A": [2.845, 2.845, 2.888], "face": "(10-10)", "cells_in_the_ending": 1, "outer_planes_before_relaxing": "N, W at 0.8 Å, N at 2.5 Å", "on_the_relaxed_bare_face": "each element's outermost atom lies at a depth of 0.0 Å for N and 0.7 Å for W", "bare_work_function_eV": 5.08}, "film": {"formula": "V5Si3", "space_group": "I4/mcm", "lattice_lengths_A": [9.34, 9.34, 4.69], "face": "(100)", "cells_in_the_ending": 1, "outer_planes_before_relaxing": "V₂, V₂ at 0.5 Å, Si₂ at 1.0 Å, V₂ at 1.9 Å", "on_the_relaxed_bare_face": "each element's outermost atom lies at a depth of 0.0 Å for V and 0.8 Å for Si", "note": "The lattice lengths are the unstrained crystal's, and the bare levels the strained film's.", "bare_work_function_eV": 3.83}, "fit": "2 cells of V₅Si₃(100) on 10 of WN(10-10), with [010] along [1-211], in 82.2 Å² and 196 atoms; the film is strained by −2.6% and −3.7% in the plane and +1.8% along its normal", "values": {"work_of_separation_J_per_m2": 4.14, "shortest_distance_across_A": 1.96, "contact_potential_eV": -1.24}, "standard_errors": {}, "definitions": {"work_of_separation_J_per_m2": "The energy to part the interface into two relaxed slabs, with the film still strained.", "shortest_distance_across_A": "The shortest distance between an atom of the substrate and one of the film.", "contact_potential_eV": "The film's work function less the substrate's, on the bare faces that join."}, "search": ["the learned potential PET-MAD, with D3's dispersion, relaxed 30 placings of 3 pairs of endings, and has a work of separation of 4.15 J/m² for this one", "WN ends, before relaxing and in one cell of its face, in N, W at 0.8 Å, N at 2.5 Å", "V₅Si₃ ends, before relaxing and in one cell of its face, in V₂, V₂ at 0.5 Å, Si₂ at 1.0 Å, V₂ at 1.9 Å"], "other_endings": [], "bonding": "shortest distance across 1.96 Å (V–N, the film's atom first); contacts within 1.17 times their covalent radii and 0.7 Å of both atoms' shortest: V–N 19.5 per nm² at 1.96–2.34 Å, V–W 4.9 per nm² at 2.65–2.76 Å", "structure": {"cell_A": [[-8.535, 2.888, 0.0], [-2.845, -8.663, 0.0], [0.0, 0.0, 40.32]], "symbols": "W N W N W N W N W N W N W N W N W N W N W N W N W N W N W N W N W N W N W N W N W N W N W N W N W N W N W N W N W N W N W N W N W N W N W N W N W N W N W N W N W N W N W N W N W N W N W N W N W N W N Si Si V V V V Si Si V V Si Si V V V V Si Si V V V V Si Si V V Si Si V V V V Si Si V V V V Si Si V V Si Si V V V V Si Si V V V V Si Si V V Si Si V V V V Si Si V V V V Si Si V V Si Si V V V V Si Si V V V V Si Si V V Si Si V V V V", "substrate_atoms": 100, "positions_from_the_learned_potential_A": [[-8.53, -5.78, 7.43], [-7.11, -4.33, 8.14], [-7.11, -5.78, 9.79], [-5.69, -4.33, 10.64], [-8.53, -5.78, 12.27], [-7.11, -4.33, 13.09], [-7.12, -5.78, 14.71], [-5.71, -4.31, 15.51], [-8.53, -5.79, 17.2], [-7.18, -4.32, 17.93], [-8.53, -2.89, 7.43], [-7.11, -1.45, 8.14], [-7.11, -2.89, 9.79], [-5.69, -1.44, 10.64], [-8.53, -2.89, 12.27], [-7.11, -1.44, 13.09], [-7.14, -2.88, 14.72], [-5.7, -1.44, 15.54], [-8.54, -2.89, 17.2], [-7.17, -1.35, 18.04], [-8.53, -0.0, 7.43], [-7.11, 1.44, 8.14], [-7.11, -0.0, 9.79], [-5.69, 1.45, 10.64], [-8.53, 0.0, 12.27], [-7.11, 1.44, 13.09], [-7.11, 0.01, 14.75], [-5.68, 1.41, 15.55], [-8.55, 0.01, 17.2], [-7.11, 1.44, 18.08], [-5.69, -5.78, 7.43], [-4.27, -4.33, 8.14], [-4.27, -5.78, 9.79], [-2.85, -4.33, 10.64], [-5.69, -5.78, 12.27], [-4.27, -4.33, 13.09], [-4.26, -5.77, 14.73], [-2.82, -4.36, 15.51], [-5.7, -5.77, 17.15], [-4.27, -4.34, 17.92], [-5.69, -2.89, 7.43], [-4.27, -1.45, 8.14], [-4.27, -2.89, 9.79], [-2.85, -1.44, 10.64], [-5.69, -2.89, 12.27], [-4.27, -1.44, 13.09], [-4.28, -2.9, 14.73], [-2.85, -1.48, 15.49], [-5.72, -2.9, 17.16], [-4.25, -1.57, 17.92], [-5.69, -0.0, 7.43], [-4.27, 1.44, 8.14], [-4.27, -0.0, 9.79], [-5.69, -7.22, 10.64], [-5.69, 0.0, 12.27], [-4.27, 1.44, 13.09], [-4.26, -0.01, 14.72], [-5.68, -7.19, 15.49], [-5.71, -0.01, 17.24], [-4.21, 1.42, 17.86], [-2.84, -5.78, 7.43], [-9.96, -1.45, 8.14], [-9.96, -2.89, 9.79], [-8.54, -1.44, 10.64], [-2.84, -5.78, 12.27], [-1.42, -4.33, 13.09], [-9.93, -2.9, 14.72], [-8.53, -1.41, 15.53], [-2.82, -5.78, 17.16], [-9.89, -1.47, 17.93], [-2.84, -2.89, 7.43], [-1.42, -1.45, 8.14], [-1.42, -2.89, 9.79], [-8.54, 1.45, 10.64], [-2.84, -2.89, 12.27], [-1.42, -1.44, 13.09], [-1.42, -2.89, 14.71], [-8.54, 1.48, 15.55], [-2.83, -2.91, 17.15], [-1.48, -1.44, 17.86], [-2.84, -0.0, 7.43], [-4.27, -7.22, 8.14], [-1.42, -0.0, 9.79], [-2.85, -7.22, 10.64], [-2.84, 0.0, 12.27], [-4.27, -7.22, 13.09], [-1.43, 0.0, 14.72], [-2.83, -7.22, 15.54], [-2.85, -0.01, 17.11], [-4.29, -7.1, 17.92], [-8.53, 2.89, 7.43], [-9.96, -4.33, 8.14], [-9.96, -5.78, 9.79], [-8.54, -4.33, 10.64], [-11.38, -5.78, 12.27], [-9.96, -4.33, 13.09], [-9.96, -5.79, 14.76], [-8.54, -4.37, 15.52], [-11.37, -5.78, 17.24], [-9.9, -4.44, 18.04], [-1.61, -1.63, 32.89], [-5.51, -2.71, 32.89], [-5.43, -0.33, 32.14], [-1.67, -4.01, 32.13], [-4.27, -4.34, 31.43], [-3.55, -2.18, 31.42], [-8.53, -2.9, 31.61], [-7.82, -0.73, 31.6], [-0.79, -1.91, 30.59], [-6.32, -2.45, 30.59], [-4.61, -0.62, 29.83], [-2.5, -3.73, 29.83], [-6.85, 0.15, 29.38], [-8.79, -1.61, 29.38], [-4.56, -3.04, 28.78], [-2.54, -1.31, 28.78], [-6.78, -2.28, 28.23], [-8.87, 0.82, 28.23], [-1.98, -3.92, 27.39], [-5.13, -0.44, 27.39], [-7.82, -0.73, 26.68], [-8.53, -2.9, 26.68], [-3.55, -2.18, 26.68], [-4.26, -4.34, 26.67], [-5.84, -2.6, 25.97], [-1.27, -1.75, 25.97], [-9.6, -1.35, 25.09], [-6.05, -0.12, 25.09], [-3.27, -3.47, 24.57], [-3.84, -0.88, 24.58], [-8.09, 0.56, 24.01], [-7.56, -2.03, 24.0], [-1.78, -1.57, 23.54], [-5.34, -2.78, 23.53], [-5.57, -0.29, 22.72], [-1.54, -4.07, 22.7], [-4.27, -4.34, 21.99], [-3.56, -2.17, 21.98], [-8.53, -2.9, 21.82], [-7.81, -0.74, 21.87], [-0.88, -1.89, 21.25], [-6.21, -2.48, 21.21], [-4.71, -0.55, 20.45], [-2.42, -3.76, 20.44], [-6.94, 0.11, 19.68], [-8.72, -1.57, 19.66], [-4.49, -3.0, 19.5], [-2.53, -1.31, 19.52], [-3.03, -5.96, 32.89], [-6.93, -7.04, 32.89], [-6.85, -4.66, 32.14], [-3.1, -8.35, 32.13], [-2.84, -0.01, 31.43], [-4.98, -6.51, 31.42], [-7.11, 1.44, 31.61], [-9.24, -5.06, 31.6], [-2.21, -6.24, 30.59], [-7.74, -6.78, 30.59], [-6.03, -4.96, 29.83], [-3.92, -8.06, 29.83], [-8.27, -4.18, 29.38], [-10.22, -5.94, 29.38], [-5.98, -7.38, 28.78], [-3.97, -5.64, 28.78], [-8.2, -6.61, 28.23], [-10.29, -3.51, 28.23], [-3.4, -8.25, 27.39], [-6.55, -4.77, 27.39], [-9.24, -5.06, 26.68], [-7.11, 1.43, 26.68], [-4.98, -6.51, 26.68], [-2.84, -0.01, 26.67], [-7.27, -6.94, 25.97], [-2.69, -6.08, 25.97], [-11.02, -5.68, 25.09], [-7.47, -4.45, 25.09], [-4.69, -7.8, 24.58], [-5.26, -5.21, 24.58], [-9.51, -3.77, 24.0], [-8.98, -6.36, 24.01], [-3.19, -5.9, 23.53], [-6.76, -7.11, 23.54], [-6.99, -4.62, 22.7], [-2.96, -8.4, 22.72], [-2.84, -0.01, 21.99], [-4.97, -6.51, 21.98], [-7.11, 1.43, 21.84], [-9.25, -5.06, 21.87], [-2.32, -6.21, 21.2], [-7.65, -6.79, 21.25], [-6.11, -4.92, 20.44], [-3.82, -8.13, 20.45], [-8.34, -4.22, 19.65], [-10.12, -5.9, 19.68], [-6.01, -7.37, 19.53], [-4.04, -5.69, 19.5]], "relaxed_positions_A": [[-8.53, -5.78, 7.43], [-7.11, -4.33, 8.14], [-7.11, -5.78, 9.79], [-5.69, -4.33, 10.64], [-8.53, -5.78, 12.27], [-7.11, -4.33, 13.09], [-7.12, -5.77, 14.7], [-5.71, -4.32, 15.51], [-8.53, -5.79, 17.23], [-7.18, -4.32, 17.97], [-8.53, -2.89, 7.43], [-7.11, -1.45, 8.14], [-7.11, -2.89, 9.79], [-5.69, -1.44, 10.64], [-8.53, -2.89, 12.27], [-7.11, -1.44, 13.09], [-7.14, -2.87, 14.73], [-5.7, -1.44, 15.54], [-8.53, -2.89, 17.23], [-7.17, -1.35, 18.07], [-8.53, -0.0, 7.43], [-7.11, 1.44, 8.14], [-7.11, -0.0, 9.79], [-5.69, 1.45, 10.64], [-8.53, 0.0, 12.27], [-7.11, 1.44, 13.09], [-7.11, 0.02, 14.76], [-5.68, 1.41, 15.56], [-8.54, 0.01, 17.23], [-7.11, 1.44, 18.12], [-5.69, -5.78, 7.43], [-4.27, -4.33, 8.14], [-4.27, -5.78, 9.79], [-2.85, -4.33, 10.64], [-5.69, -5.78, 12.27], [-4.27, -4.33, 13.09], [-4.26, -5.76, 14.74], [-2.82, -4.35, 15.51], [-5.71, -5.77, 17.16], [-4.27, -4.33, 17.97], [-5.69, -2.89, 7.43], [-4.27, -1.45, 8.14], [-4.27, -2.89, 9.79], [-2.85, -1.44, 10.64], [-5.69, -2.89, 12.27], [-4.27, -1.44, 13.09], [-4.28, -2.9, 14.74], [-2.85, -1.49, 15.51], [-5.7, -2.9, 17.16], [-4.24, -1.56, 17.96], [-5.69, -0.0, 7.43], [-4.27, 1.44, 8.14], [-4.27, -0.0, 9.79], [-5.69, -7.22, 10.64], [-5.69, 0.0, 12.27], [-4.27, 1.44, 13.09], [-4.25, -0.0, 14.73], [-5.69, -7.17, 15.51], [-5.71, -0.02, 17.21], [-4.23, 1.43, 17.9], [-2.84, -5.78, 7.43], [-9.96, -1.45, 8.14], [-9.96, -2.89, 9.79], [-8.54, -1.44, 10.64], [-2.84, -5.78, 12.27], [-1.42, -4.33, 13.09], [-9.93, -2.91, 14.73], [-8.53, -1.39, 15.54], [-2.83, -5.77, 17.16], [-9.89, -1.46, 17.97], [-2.84, -2.89, 7.43], [-1.42, -1.45, 8.14], [-1.42, -2.89, 9.79], [-8.54, 1.45, 10.64], [-2.84, -2.89, 12.27], [-1.42, -1.44, 13.09], [-1.42, -2.89, 14.7], [-8.54, 1.47, 15.56], [-2.83, -2.9, 17.16], [-1.46, -1.44, 17.9], [-2.84, -0.0, 7.43], [-4.27, -7.22, 8.14], [-1.42, -0.0, 9.79], [-2.85, -7.22, 10.64], [-2.84, 0.0, 12.27], [-4.27, -7.22, 13.09], [-1.44, 0.0, 14.73], [-2.83, -7.22, 15.54], [-2.84, -0.0, 17.15], [-4.29, -7.1, 17.96], [-8.53, 2.89, 7.43], [-9.96, -4.33, 8.14], [-9.96, -5.78, 9.79], [-8.54, -4.33, 10.64], [-11.38, -5.78, 12.27], [-9.96, -4.33, 13.09], [-9.96, -5.8, 14.76], [-8.54, -4.39, 15.54], [-11.36, -5.76, 17.21], [-9.9, -4.43, 18.07], [-1.61, -1.63, 32.96], [-5.51, -2.7, 32.96], [-5.43, -0.32, 32.2], [-1.67, -4.01, 32.19], [-4.27, -4.33, 31.49], [-3.56, -2.17, 31.48], [-8.53, -2.89, 31.67], [-7.82, -0.72, 31.66], [-0.79, -1.9, 30.66], [-6.32, -2.44, 30.65], [-4.61, -0.62, 29.89], [-2.5, -3.72, 29.89], [-6.85, 0.16, 29.44], [-8.79, -1.6, 29.44], [-4.56, -3.04, 28.84], [-2.55, -1.3, 28.84], [-6.78, -2.28, 28.29], [-8.87, 0.82, 28.3], [-1.98, -3.91, 27.45], [-5.13, -0.43, 27.45], [-7.82, -0.72, 26.74], [-8.54, -2.89, 26.74], [-3.56, -2.17, 26.75], [-4.27, -4.34, 26.74], [-5.84, -2.6, 26.03], [-1.27, -1.74, 26.03], [-9.6, -1.34, 25.16], [-6.05, -0.11, 25.16], [-3.28, -3.47, 24.63], [-3.84, -0.87, 24.63], [-8.08, 0.57, 24.04], [-7.57, -2.02, 24.04], [-1.78, -1.57, 23.59], [-5.34, -2.77, 23.59], [-5.58, -0.27, 22.76], [-1.53, -4.07, 22.74], [-4.27, -4.34, 22.06], [-3.56, -2.17, 22.04], [-8.53, -2.89, 21.82], [-7.82, -0.73, 21.9], [-0.89, -1.9, 21.29], [-6.21, -2.46, 21.26], [-4.7, -0.54, 20.47], [-2.44, -3.78, 20.48], [-6.95, 0.08, 19.68], [-8.76, -1.53, 19.67], [-4.49, -2.98, 19.52], [-2.52, -1.35, 19.54], [-3.03, -5.96, 32.96], [-6.93, -7.04, 32.96], [-6.86, -4.66, 32.2], [-3.1, -8.34, 32.19], [-2.84, 0.0, 31.49], [-4.98, -6.5, 31.48], [-7.11, 1.44, 31.67], [-9.24, -5.06, 31.66], [-2.21, -6.23, 30.66], [-7.74, -6.77, 30.65], [-6.03, -4.95, 29.89], [-3.92, -8.05, 29.89], [-8.27, -4.18, 29.44], [-10.22, -5.94, 29.44], [-5.99, -7.37, 28.84], [-3.97, -5.63, 28.84], [-8.2, -6.61, 28.29], [-10.29, -3.51, 28.3], [-3.4, -8.24, 27.45], [-6.56, -4.76, 27.45], [-9.25, -5.06, 26.74], [-7.11, 1.44, 26.74], [-4.98, -6.5, 26.75], [-2.84, -0.0, 26.74], [-7.27, -6.93, 26.03], [-2.69, -6.07, 26.03], [-11.02, -5.67, 25.16], [-7.47, -4.45, 25.16], [-4.7, -7.8, 24.63], [-5.26, -5.21, 24.63], [-9.5, -3.76, 24.04], [-8.99, -6.35, 24.04], [-3.19, -5.9, 23.59], [-6.76, -7.1, 23.59], [-7.0, -4.6, 22.74], [-2.96, -8.4, 22.75], [-2.84, -0.0, 22.04], [-4.97, -6.51, 22.04], [-7.11, 1.44, 21.84], [-9.25, -5.05, 21.9], [-2.32, -6.22, 21.26], [-7.65, -6.78, 21.29], [-6.09, -4.89, 20.48], [-3.83, -8.14, 20.47], [-8.31, -4.25, 19.67], [-10.12, -5.86, 19.68], [-6.01, -7.32, 19.54], [-4.05, -5.69, 19.52]], "largest_force_eV_per_A": 0.043}, "run_times": ["structure search with the learned potential PET-MAD and D3 (196 atoms): 354 s on 16 vCPUs (AMD EPYC).", "r²SCAN+rVV10 relaxation of a slab in our DFT code, 3 runs (96 to 196 atoms): 94 to 372 s each on 16 vCPUs (Intel Xeon).", "r²SCAN+rVV10 single point of a slab in our DFT code (196 atoms): 351 s on 60 vCPUs (Intel Xeon).", "r²SCAN+rVV10 single point of a slab in our DFT code, 2 runs (96 to 100 atoms): 99 to 163 s each on 16 vCPUs (Intel Xeon)."]}